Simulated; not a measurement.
{"formula": "In3AsO7", "space_group": "C222_1", "property": "band gap", "method": {"name": "HSE06, without phonons or spin–orbit coupling, but for the values that name the coupling", "program": "dft", "known_error": "In our tests on 31 oxides and halides of Zn, Cd, Ga, In, Ge, Sn or Sb, HSE06's gap was nearly always narrower than the measured one, by 0.55 eV on average."}, "notes": ["Coordinates of k are in the reciprocal axes of the conventional cell."], "values": {"band_gap_eV": 2.54, "gap_type": "indirect", "valence_top_at": "zone-boundary point k = (0, 1, 0)", "conduction_bottom_at": "Γ", "least_direct_gap_eV": 2.79, "least_direct_gap_at": "Γ", "band_gap_with_spin_orbit_eV": 2.54}, "structure": {"cell": {"a": 7.125, "b": 9.996, "c": 7.019}, "sites": [["In", "4a", 0.0196, 0, 0], ["In", "8c", 0.2379, 0.2652, 0.7522], ["As", "4a", 0.5015, 0, 0], ["O", "4b", 0, 0.1286, 0.25], ["O", "4b", 0, 0.5493, 0.25], ["O", "4b", 0, 0.86, 0.25], ["O", "8c", 0.1825, 0.3738, 0.0256], ["O", "8c", 0.1903, 0.3768, 0.4775]], "relaxed_in": "r²SCAN", "starting_structure": "a calculated one from the Alexandria database"}, "ground_state": {"method": "r²SCAN", "program": "dft", "energy_above_hull_meV_per_atom": 25, "band_gap_eV": 1.53, "magnetic_order": "none"}, "notes_on_the_results": {"notes": ["Spin–orbit coupling doesn't change the gap in r²SCAN on this structure, and so is taken not to change HSE06's."]}, "run_times": {"this_property": ["HSE06 single point with band energies (22 atoms, 48 k-points, bands at 3 k-points): 49 s on 16 vCPUs (AMD EPYC).", "r²SCAN+SOC single point with band energies (22 atoms, 48 k-points, with a search for the band edges over many further k-points): 79 s on 16 vCPUs (AMD EPYC).", "Together these used 34 vCPU-minutes.", "Of these, the runs added for a study of the band edges with spin–orbit coupling (methods run: r²SCAN+SOC) used 21 vCPU-minutes.", "A calculation may also rest on runs that weren't added for it."]}}